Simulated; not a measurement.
{"formula": "Tl2AcNp3O12", "space_group": "C2/m", "property": "orbital make-up of the electronic states", "method": {"name": "r²SCAN+U (U = 1 eV on Np), with Löwdin's projections of the states", "program": "dft", "known_error": "We haven't tested it with a U on an f shell, and without a U another choice of orbitals often changes a share by 10 to 60% of itself, and typically moves a centre by 0.1 eV, or by 0.3 for an early metal's d and 0.7 for a metal's p."}, "notes": ["The DFT code projects the states on free atoms' orbitals, made orthogonal by Löwdin's method, and our own script averages over energy, so counts and shares are approximate.", "A shell's centre is the mean energy of the middle 80% of its filled states, over all its element's atoms, and its marks are the means around their 10% and 90% points. Its count includes its share of the bonds, so a formally empty shell has one too.", "What a shell has below the lowest energy that is counted, as in the 2s bands of N, O and F, is left out, so its count can be short.", "Energies are from the valence-band top, and states are counted down to −12 eV, or −17 for Tl 6s. A shell may have gaps between its marks, so its centre is a mean and needn't be a level. Weight in a distant band can pull a mark far out, and the centre too.", "The U lowers the filled states of the shell that it acts on and raises the empty ones, so these figures depend on its size.", "In reality the 5f states of Np are much changed by spin–orbit coupling and by correlation, which are left out, so their figures are only a rough guide.", "The shares of the highest filled and the lowest empty state are means over any states that are degenerate with them. Those within 0.3 eV can differ, since a flatter band nearby can outweigh that state.", "The rest of the states lies in shells that aren't named, such as most elements' outer s, or in no orbital, as between the atoms. Most metals' empty p shells aren't projected on, so their neighbours' counts and shares take in part of that weight.", "The d shells of Ac and Np are wide enough to take in part of the neighbours' states, so their weight in the filled states can be too high.", "The f shell of Ac is empty in the free atom, so its count is mixed in from other states, and its weight in the filled states depends much on the projection.", "These states are calculated without spin–orbit coupling, which would split Tl 6p.", "The remaining notes are on the crystal's structure and ground state.", "The ground state's moments on neptunium are the spins alone, without the orbital moments that spin–orbit coupling brings. The real moments on neptunium, and their order, may be quite different, or they may vanish.", "With spin–orbit coupling a gap in r²SCAN+U is usually too narrow, so it needn't be nearer the real one than the gap without.", "r²SCAN+U can choose the wrong magnetic order, or give one to a crystal that really has none.", "With a U, an order of the f orbitals can distort a crystal far more than it really does."], "caution": "The crystal's structure or ground state is in some doubt; see the notes after the results.", "values": {"filled_shells": {"Tl 6s": {"electrons_per_atom": 1.8, "centre_eV": -2.69, "lower_mark_eV": -4.8, "upper_mark_eV": -0.4}, "Tl 6p": {"electrons_per_atom": 0.4, "centre_eV": -2.53, "lower_mark_eV": -4.2, "upper_mark_eV": -0.6}, "Ac 6d": {"electrons_per_atom": 0.9, "centre_eV": -2.86, "lower_mark_eV": -4.1, "upper_mark_eV": -1.0}, "Ac 5f": {"electrons_per_atom": 0.4, "centre_eV": -2.04, "lower_mark_eV": -3.8, "upper_mark_eV": -0.5}, "Np 6d": {"electrons_per_atom": 1.6, "centre_eV": -3.37, "lower_mark_eV": -4.4, "upper_mark_eV": -2.0}, "Np 5f": {"electrons_per_atom": 3.5, "centre_eV": -1.69, "lower_mark_eV": -3.2, "upper_mark_eV": -0.1}, "O 2p": {"electrons_per_atom": 4.5, "centre_eV": -2.27, "lower_mark_eV": -3.9, "upper_mark_eV": -0.6}}, "shares_within_0.3_eV_of_the_valence_band_top_percent": {"O 2p": 44, "Np 5f": 44, "Tl 6s": 6, "Tl 6p": 1, "the rest": 5}, "shares_within_0.3_eV_of_the_conduction_band_bottom_percent": {"Np 5f": 98, "O 2p": 1}, "shares_of_the_highest_filled_state_percent": {"O 2p": 49, "Np 5f": 30, "Tl 6s": 14, "the rest": 6}, "shares_of_the_lowest_empty_state_percent": {"Np 5f": 99, "O 2p": 1}}, "structure": {"cell": {"a": 11.881, "b": 8.145, "c": 7.225, "beta": 115.99}, "sites": [["Tl", "4i", 0.3938, 0, 0.6293], ["Ac", "2a", 0, 0, 0], ["Np", "2c", 0, 0, 0.5], ["Np", "4e", 0.25, 0.25, 0], ["O", "4i", 0.1385, 0, 0.4452], ["O", "4i", 0.2503, 0, 0.0935], ["O", "8j", 0.0733, 0.1714, 0.7404], ["O", "8j", 0.1473, 0.2866, 0.131]], "relaxed_in": "r²SCAN+U (U = 1 eV on Np)", "starting_structure": "a calculated one from the Alexandria database"}, "ground_state": {"method": "r²SCAN+U", "program": "dft", "energy_above_hull_meV_per_atom": 52, "magnetic_order": "antiferromagnetic"}, "notes_on_the_results": {"notes": ["The remaining notes are on the crystal's structure and ground state.", "The crystal's relaxation began in space group R-3m with 18 atoms in the primitive cell, and didn't keep that symmetry.", "The electrons with a U may settle in several states, and this is the lowest that a search found in this cell."]}, "run_times": {"this_property": ["r²SCAN+U single point with density of states (18 atoms, 4×4×4 k-mesh, 9×9×9 k-mesh for the density of states, spin-polarised): 6.8 min on 16 vCPUs (Intel Xeon)."]}}